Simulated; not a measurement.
{"formula": "Ga2O3", "space_group": "C2/m", "property": "point defect", "of": {"defect": "Ti on Ga's site", "site": ["Ga", "4i", 0.3413, 0, 0.1855]}, "method": {"name": "HSE06 supercell at one k-point, with the atoms relaxed from where r²SCAN left them after a search in PBEsol, and corrected for its size, with r²SCAN's changes of energy in a larger supercell of 160 atoms", "program": "VASP 6.6.1, with our DFT code for the band gap and the permittivities, and pydefect 0.10.1 for the correction", "known_error": "Twenty donors' levels were 0.13 eV from measured ones on average, but the eight deeper than 0.1 eV were 0.3 off and the worst 1.2; those tests had no larger supercell and no relaxation in the hybrid. This method failed a later check on 3d metals on a host atom's site, though it would have passed without the cases in Ge. It missed 10 of 29 measured levels, and we allowed at most a fifth. With each missed one put at a band edge, it was off by 22% of the gap on average, and a guess of mid-gap by 22%. That leaves out 16 more, which it hadn't settled or hadn't been run for. Of the 14 in hosts other than Ge it missed 1, and was off by 9%, against that guess's 22%."}, "notes": ["Where Ti has a partly filled d or f shell, its levels are less sure, since its starting structures and spins are r²SCAN's, and a hybrid too can misplace such a shell.", "Only the nearest neighbours are listed, so longer bonds may be left out. An element's sites are numbered in the order in which the structure lists them.", "The remaining notes are on the crystal's structure and ground state.", "The gap in r²SCAN is typically 20 to 30% too narrow, by our tests."], "caution": "Some of these results are doubtful; see the notes after them.", "structure": {"cell": {"a": 12.255, "b": 3.039, "c": 5.808, "beta": 103.81}, "sites": [["Ga", "4i", 0.0905, 0, 0.2948], ["Ga", "4i", 0.3413, 0, 0.1855], ["O", "4i", 0.1642, 0, 0.6092], ["O", "4i", 0.1733, 0, 0.0635], ["O", "4i", 0.4963, 0, 0.7562]], "relaxed_in": "r²SCAN", "starting_structure": "a measured one from the Crystallography Open Database"}, "values": {"host_band_gap_eV": 4.21, "stable_charges": [1, 0], "further_charges_may_be_stable": true, "transition_levels": [{"charges": "+1/0", "above_valence_band_eV": 3.46, "below_conduction_band_eV": 0.75}], "capture_of_a_carrier": {"charge_before": 0, "captures": "hole", "zero_phonon_line_eV": 3.46, "relaxation_energy_eV": 1.0, "mean_phonon_energy_meV": 76, "huang_rhys_factor": 13.3, "classical_barrier_to_nonradiative_capture_eV": 1.5, "emission_peak_if_radiative_eV": 2.46, "emission_width_at_300_K_eV": 0.68}}, "ground_state": {"method": "r²SCAN", "program": "our DFT code", "energy_above_hull_meV_per_atom": 0, "magnetic_order": "none"}, "notes_on_the_results": {"notes": ["Charges from +1 to −1 were calculated, in a supercell of 80 atoms whose images lie 9.5 Å apart. There, at one mean-value k-point, away from Γ, VASP relaxed 24 defect structures with PBEsol, and then, with r²SCAN, the best at each charge that the defect held. A relaxation stops, often at its first step in the second functional, once it is predicted to gain under 4 meV more in the first or 8 meV in the second, and that gain is counted. One that runs out of steps may have up to 50 meV left. The size correction (after Kumagai and Oba) uses a static permittivity of 10.0 to 12.4 by axis. Each of two sites of Ga had its own search through the charges. The numbers here are for the site Ga2, on which the defect costs least in r²SCAN, to within 0.05 eV, at a charge of 0.", "VASP then relaxed the perfect cell and three of the defect's structures in HSE06, on the same lattice. The perfect cell's atoms moved by up to 0.01 Å, which gained 0.03 eV, and the defect's structures were given the same moves beforehand. The valence-band top is the perfect cell's highest level, moved by r²SCAN's step from its k-point to the true top. The gap of 4.21 eV is HSE06's by our DFT code on r²SCAN's structure, plus the 0.03 eV by which relaxing widened it at the cell's k-point.", "With r²SCAN, VASP also relaxed the states that are stable or nearly so in a larger supercell, of 160 atoms whose images lie 12.2 Å apart, and corrected them likewise. That changed their energies by −0.01 eV at +1 and −0.01 eV at 0. HSE06 wasn't run in that cell, and its energies at those charges are given the same changes.", "As the Fermi level rises through the gap, the defect's charge goes from +1 to 0. (+1/0) lies 3.46 eV above the valence-band top and 0.75 eV below the conduction-band bottom. No negative state was found to be stable in the gap (but no starting structure put a second electron into the first one's distortion).", "Counting from the valence-band top, the study from r²SCAN's energies, in HSE06's gap of 4.18 eV on r²SCAN's structure, has (+1/0) at 3.07 eV. That study's energy at a charge of 0 isn't plain r²SCAN's, whose self-interaction tends to spread a carrier. The trapped electron's energy is taken from its orbital, as calculated in the same structure without that carrier. Not all of that study's levels are settled.", "At a charge of +1, it has 6 O at 1.87 to 2.09 Å, where Ga had 6 O at 1.94 to 2.08 Å. At a charge of 0, with one unpaired electron and 94% of the atoms' spin on one Ti, it has 6 O at 1.96 to 2.14 Å, where Ga had 6 O at 1.94 to 2.08 Å.", "The defect's own relaxation in HSE06 gained 0.02 eV at +1 and 0.02 eV at 0. With self-interaction taken out, the study in r²SCAN traps an electron 1.11 eV from the conduction-band bottom, at a charge of 0. Methods can differ by half an eV or more on such a carrier, even on one structure.", "At a charge of 0 the defect can capture a hole from the valence-band top, which frees 3.46 eV. The atoms then move, by 1.3 amu^½ Å in mass-weighted distance, and give 1.00 eV to phonons, so the emission peaks at 2.46 eV. Of that relaxation, 0.35 eV is the correction for the cell's size, mostly for the ions' polarisation beyond it. The motion and its forces are only those within the cell. By the forces that set off that motion, the phonons' mean energy is 76 meV, and so the Huang–Rhys factor is 13. That makes the band 0.65 eV wide at half its height in the cold, and 0.68 eV at 300 K. The two states' parabolas cross 1.5 eV up, which is the classical barrier to capture without light. Any error in HSE06's gap passes into these energies. Stiff modes rule the phonons' mean energy, so the Huang–Rhys factor is a lower bound. In our one test, HSE06 put the emission of C in GaN 0.6 eV too low.", "The levels on the other site are only for information, and are from r²SCAN's energies in the first supercell, counted from HSE06's valence-band top. On Ga1 it costs 0.26 eV more in mid-gap, and has (+1/0) at 3.46 eV.", "HSE06 often makes so wide a gap too narrow, by a few tenths of an eV or, in the widest, by over 2 eV, so levels may lie further from one edge or both than is given, and one just inside the true gap may be missed."]}, "run_times": {"this_property": ["Our DFT code, r²SCAN single point (10 atoms, 96 k-points): 14 s on 4 vCPUs (Intel Xeon).", "Our DFT code, HSE06 single point with band energies (10 atoms, 72 k-points, bands at 5 k-points): 32 s on 16 vCPUs (Intel Xeon).", "Our DFT code, r²SCAN single point with band energies (10 atoms, 200 k-points, bands at 4 k-points): 5 s on 4 vCPUs (Intel Xeon).", "Our DFT code, r²SCAN DFPT Γ-point phonons, permittivity and Born charges with their ground state (10 atoms, 96 k-points, 96-point k-mesh for the density and further k-points of its own for the field's response): 20 s on 16 vCPUs (Intel Xeon).", "pydefect, finite-size charge corrections, 39 runs: 2 to 4 s each on 4 vCPUs, summing to 92 s.", "Its runs, timed or not, include those on the perfect crystal, and the semilocal search for the defect's structures."]}}